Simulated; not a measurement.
{"formula": "SrCaMnGaO5", "space_group": "C2", "property": "relaxed structure and formation energy", "method": {"name": "r²SCAN+U (U = 1.7 eV on Mn)", "program": "dft", "known_error": "On oxides and halides with a U in our tests, it missed measured formation enthalpies by 0.03 eV per atom and volumes by 1% on average. Its competing phases and elements may have used any of our builds. Put on one zero, their energies agreed within 0.13 meV per atom in nine of ten, but about one magnetic run in fifty ended in another state."}, "notes": ["A learned potential took the relaxation's first steps, and DFT finished it. No distortion of lower symmetry was looked for, except any that an order of spins or orbitals brings, so the crystal may be unstable against one.", "The hull is built from a list of measured and predicted phases of these elements, in the same method. Most of those were relaxed by a learned potential and then loosely by DFT, which in a few left the potential's cell as it was.", "The energies of the metals with a U, and of O₂, F₂ and Cl₂, each have a shift that is fitted to measured formation enthalpies.", "A label such as Mn1 counts that element's sites, in the structure's order.", "Our list of phases has no other structure of this formula, so none was compared.", "The relaxed crystal is itself among the listed phases, one from the Materials Project.", "In our tests on oxides, the gap in r²SCAN with a U missed measured ones by 0.5 eV on average, and was about as often too wide as too narrow.", "r²SCAN+U can choose the wrong magnetic order, or give one to a crystal that really has none."], "caution": "Some of these results are doubtful; see the notes after them.", "structure": {"cell": {"a": 16.668, "b": 5.318, "c": 5.486, "beta": 108.98}, "sites": [["Sr", "4c", 0.1153, 0, 0.0989], ["Ca", "4c", 0.1075, 0.5091, 0.6303], ["Mn", "2a", 0, 0.497, 0], ["Mn", "2b", 0, 0.9973, 0.5], ["Ga", "4c", 0.2498, 0.0369, 0.6825], ["O", "4c", 0.0076, 0.2517, 0.2631], ["O", "4c", 0.0076, 0.7443, 0.258], ["O", "4c", 0.1441, 0.9514, 0.6841], ["O", "4c", 0.1464, 0.4844, 0.076], ["O", "4c", 0.2398, 0.3871, 0.6173]], "relaxed_in": "r²SCAN+U (U = 1.7 eV on Mn)", "before_relaxation": {"source": "a calculated one from the Materials Project", "space_group": "C2", "cell": {"a": 16.451, "b": 5.456, "c": 5.673, "beta": 109.74}, "sites": [["Sr", "4c", 0.1144, 0, 0.0927], ["Ca", "4c", 0.1064, 0.5098, 0.6332], ["Mn", "2a", 0, 0.4949, 0], ["Mn", "2b", 0, 0.9952, 0.5], ["Ga", "4c", 0.2497, 0.0344, 0.6795], ["O", "4c", 0.0096, 0.2506, 0.2665], ["O", "4c", 0.0102, 0.7424, 0.2602], ["O", "4c", 0.1432, 0.9473, 0.6919], ["O", "4c", 0.1459, 0.4808, 0.0697], ["O", "4c", 0.2398, 0.3805, 0.6113]]}}, "values": {"formation_energy_eV_per_atom": -2.673, "energy_above_hull_meV_per_atom": 1, "band_gap_eV": 1.33, "gap_is_direct": false, "least_direct_gap_eV": 1.55, "density_g_per_cm3": 4.8, "volume_Å3_per_atom": 12.77, "magnetic_order": "ferrimagnetic", "kind_of_order_is_decided_in_this_method": true, "net_moment_μB_per_formula_unit": 0.0, "dimensions_of_bonding": 3, "is_polar": true, "nearest_neighbours_Å": {"Ga–O": 1.82, "Mn–O": 1.91, "Ca–O": 2.32, "Sr–O": 2.48}, "neighbours": {"Sr": "9 O at 2.48 to 3.10 Å [1 more O at 3.58 Å]", "Ca": "8 O (7 at 2.32 to 2.57 and 1 at 3.02 Å) [1 more O at 3.31 Å]", "Mn1 and Mn2": "6 O (4 at 1.91 to 1.92 and 2 at 2.30 to 2.34 Å) [MnO₆ octahedron, uneven bonds, angles 85 to 95°]", "Ga": "4 O (1 at 1.82, 1 at 1.83 and 2 at 1.89 Å) [GaO₄ tetrahedron, angles 103 to 130°]", "O1 and O2": "2 Mn at 1.91 to 1.92 Å (172 to 173° apart), 2 Ca at 2.51 to 2.57 Å and 2 Sr at 2.62 to 2.70 Å", "O3": "1 Ga at 1.82 Å, 1 Mn at 2.30 Å, 2 Ca at 2.42 and 3.02 Å and 2 Sr at 2.49 and 3.10 Å", "O4": "1 Ga at 1.83 Å, 1 Ca at 2.32 Å, 1 Mn at 2.34 Å and 2 Sr at 2.64 and 2.80 Å", "O5": "2 Ga at 1.89 Å (124° apart), 1 Ca at 2.32 Å and 1 Sr at 2.48 Å"}, "shortest_distances_of_other_pairs_Å": {"Ca–Mn": 3.1, "Sr–Mn": 3.21, "Sr–Ga": 3.26, "Ga–Ga": 3.33, "Ca–Ga": 3.36, "Ca–Ca": 3.4, "Sr–Ca": 3.64, "Sr–Sr": 3.64, "Mn–Mn": 3.82, "Mn–Ga": 3.96}, "lowest_mixture_of_other_formulas": [{"formula": "Sr3Ga4O9", "space_group": "P-1", "share_of_atoms": 0.356, "formation_energy_eV_per_atom": -2.631, "structure_is_from": "the Materials Project"}, {"formula": "CaMn2O4", "space_group": "Pbcm", "share_of_atoms": 0.311, "formation_energy_eV_per_atom": -2.469}, {"formula": "Sr2MnGaO5", "space_group": "Ima2", "share_of_atoms": 0.2, "formation_energy_eV_per_atom": -2.654}, {"formula": "CaO", "space_group": "Fm-3m", "share_of_atoms": 0.133, "formation_energy_eV_per_atom": -3.293, "structure_is_from": "the Materials Project"}], "energy_above_that_mixture_meV_per_atom": 1}, "notes_on_the_results": {"notes": ["Through its 9 O, Sr shares faces with 1 Sr, 2 Ca and 4 Mn, edges with 2 Ca and 2 Ga, and corners with 4 Sr, 5 Ca and 2 Ga. Through its 8 O, Ca shares faces with 2 Sr, 1 Ca and 3 Mn, edges with 2 Sr, 1 Mn and 1 Ga, and corners with 5 Sr, 2 Ca and 3 Ga. Through its 6 O, Mn1 shares faces with 4 Sr and 2 Ca, edges with 2 Ca, and corners with 4 Mn (Mn–O–Mn 172 to 173°) and 2 Ga. Through its 6 O, Mn2 shares faces with 4 Sr and 4 Ca, and corners with 4 Mn (Mn–O–Mn 172 to 173°) and 2 Ga. Through its 4 O, Ga shares edges with 2 Sr and 1 Ca, and corners with 2 Sr, 3 Ca, 2 Mn and 2 Ga (Ga–O–Ga 124°).", "The formation energy is relative to fcc Sr (ferromagnetic in r²SCAN, unlike the real metal; the moments lower that metal by about 8 meV per Sr atom), fcc Ca, Mn's fitted energy, α-Ga and O₂'s fitted energy.", "Its opposed Mn moments are equal, as in an antiferromagnet, and it counts as ferrimagnetic only because no symmetry relates their sites.", "Against the structure on which the magnetic orders were first compared, the lowest one's relaxation strains the crystal by up to 2.4% and shifts atoms by up to 0.05 Å.", "Occupations of the d shells' natural orbitals, out of 1 for each spin, with U = 1.7 eV on Mn: Mn1, majority 1.00, 0.99 × 2, 0.98, 0.42 and minority 0.26, 0.14, 0.12, 0.09 × 2; Mn2, majority 0.99 × 3, 0.98, 0.42 and minority 0.25, 0.14, 0.12, 0.09 × 2.", "The electrons with a U may settle in several states, and this is the lowest that a search found in this cell.", "The band gap is indirect, from the zone-boundary point k = (1, 0, −0.5) to Γ. Both edges of the gap belong to the spin of the negative moments. The least direct gap within one spin lies at a point near k = (0.45, 0, 0). Here k is in the reciprocal axes of the conventional cell."]}, "run_times": {"relaxation_and_ground_state": ["The learned potential PET-OMat, first guess at the structure, which DFT may not use (18 atoms): 13 s on 4 vCPUs (Intel Xeon).", "r²SCAN+U single point, 4 runs (18 atoms, spin-polarised): from 16 s (24 k-points, light settings) to 34 s (36 k-points) on 4 vCPUs (AMD EPYC), summing to 99 s.", "r²SCAN+U single point, 19 runs (spin-polarised): from 16 s (18 atoms, 120 k-points, light settings) to 4.1 min (36 atoms, 200 k-points) on 16 vCPUs (AMD EPYC), summing to 19 min.", "r²SCAN+U search for the lowest filling of the orbitals, 2 runs (18 atoms, 15 k-points, spin-polarised, light settings): 19 to 25 s each on 4 vCPUs (AMD EPYC).", "r²SCAN+U relaxation, 6 runs (spin-polarised): from 38 s (18 atoms, 96 k-points, 6 steps) to 2.2 min (36 atoms, 48 k-points, 6 steps) on 16 vCPUs (AMD EPYC), summing to 8.0 min.", "r²SCAN+U single point with band energies, 3 runs (18 atoms, 400 k-points, spin-polarised): from 53 s (bands at 33 k-points) to 76 s (bands at 105 k-points) on 16 vCPUs (AMD EPYC), summing to 3.1 min.", "Together these used 8.2 vCPU-hours."]}}